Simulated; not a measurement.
{"material": "amorphous SiO₂/largely crystalline HfO₂ with an oxide layer of 75% Ga and 25% Ba", "family": "dipole layers between amorphous silica and largely crystalline hafnia", "design": {"dopant": "Ga", "codopant": "Ba", "share": 25}, "added_cations_1e14_per_cm2": {"Ba": 1.81, "Ga": 5.44}, "method": "Learned potentials made this structure. NEP89 quenched the two films, and PET-MAD relaxed them, and then, with every mass set to 25 u, melted the middle of the stack at 5000 K, held it at 3200 K for 4.5 ps, cooled it to 1400 K in 9 ps and then to 100 K, and relaxed it. r²SCAN at 500 eV (PAW, Γ point, dipole correction) then relaxed it for up to 12 steps, towards 0.12 eV/Å. Atoms tagged 0 stayed where the potentials put them, and those tagged 2 moved as one body. The undoped stacks' and crystalline oxides' values were calculated beforehand in the DFT code, with the same PAW files. A threshold shift is the vacuum step of a blank, which is the same stack with a layer of HfO₂, less this stack's.", "check_against_measurements": "This method missed its check: for six elements, differences between mean shifts were 0.32 V off, where 0.25 was allowed and predicting no change gives 0.44. That supports a large change's direction, and not its size. The other quantities are unchecked. No measured shift was compared for Ba. No measured shift was compared for Ga.", "limits": "There is no silicon channel, gate metal or fixed charge, and the layer was put at the interface by hand. The potentials have no explicit long-range electrostatics. PET-MAD's energies favour large dipoles more than r²SCAN's do, so it probably exaggerates differences between layers. The slab's free faces can set its gap. The melt's height is fixed by an assumed volume for each oxide, which the added thickness mostly repeats.", "note": "This is one small glass. Its step scatters from glass to glass by 0.6 to 1.2 V, depending on the layer, so only the mean of many is a prediction. A state's shares are as the DFT code divides it among the atoms, and another division would give other shares.", "zero_of_the_shifts": "The blank only adds HfO₂ to HfO₂, which should shift nothing, yet its vacuum step lies 0.26 ± 0.05 V from that of the stack with no layer, for an unknown cause. So the zero of these shifts is unsure by about that much, and those from the blank were mostly more negative than the measured ones.", "threshold_shift_of_all_cells_V": {"mean": -0.39, "standard_error": 0.079, "cells": 128, "mean_from_the_stack_with_no_layer": -0.126}, "r2SCAN": {"vacuum_step_hafnia_less_silica_eV": -1.123, "slab_gap_eV": 3.995, "highest_filled_state_shares": {"O": 0.94, "Si": 0.0, "Hf": 0.06, "Ba": 0.0, "Ga": 0.0}, "lowest_empty_state_shares": {"O": 0.39, "Si": 0.0, "Hf": 0.58, "Ba": 0.0, "Ga": 0.03}, "threshold_shift_V": -0.579, "largest_force_left_eV_per_angstrom": 0.093, "dopants": {"Ba": {"effective_coordination_number": 4.72, "oxygen_bond_angstrom": 2.682, "share_of_its_oxygens_on_Si": 0.4, "share_of_its_oxygens_on_Hf": 0.6}, "Ga": {"effective_coordination_number": 3.99, "oxygen_bond_angstrom": 1.869, "share_of_its_oxygens_on_Si": 0.38, "share_of_its_oxygens_on_Hf": 0.67}}, "Si_O_Si_bridges": 42, "oxygens_on_one_Si": 12, "O_O_bonds": 0}, "structure_from_the_learned_potentials": {"cell_angstrom": [10.5, 10.5, 29.0], "elements": "O O O O O Si Si Si Si O Si Si O O O O O O O O Si Si O O Si Si O O O O Si O O Si Si O O Si O O Si Si Si Si O Si O O O O O O Si Si O O O Si O O O O O Si O O O O O Si O O Hf O Hf Hf Hf Hf O O O O O O O O O O O Hf O O O O O O O O O O O O O O Hf Hf Hf O O O O O Hf Hf Hf O O O O O Hf Hf Hf Hf Hf Hf O Hf O Hf Hf O O O O O Hf Hf O O Hf O O O O Ba O O O O O Ba Ga O Ga Ga O Ga O O O Ga Ga", "tags": "0110100111100100111001010110001111000011111110111000011100000000001110012211112111212112212221211212122112122121212112121221222211221111212221121111111111111111111", "positions_angstrom": [[1.5, 6.109, 8.687], [9.315, 2.588, 13.92], [0.45, 7.504, 13.984], [9.453, 1.032, 5.36], [8.434, 6.521, 15.584], [4.208, 8.184, 6.365], [9.647, 2.476, 6.155], [0.065, 8.066, 12.498], [9.165, 3.728, 17.284], [3.538, 9.478, 10.631], [7.609, 4.183, 9.684], [3.072, 6.487, 8.553], [7.533, 4.379, 8.056], [10.045, 6.217, 10.073], [8.498, 3.562, 5.741], [2.8, 2.696, 7.679], [2.12, 1.52, 9.887], [1.15, 3.924, 10.591], [4.132, 5.912, 18.929], [9.347, 2.106, 7.718], [7.524, 4.675, 6.47], [10.231, 4.701, 10.736], [7.769, 8.031, 7.798], [0.964, 4.259, 14.752], [6.704, 9.218, 7.828], [0.324, 7.113, 8.987], [9.066, 7.554, 12.177], [3.265, 4.152, 5.595], [8.193, 6.123, 6.085], [9.105, 8.671, 5.558], [1.432, 2.38, 11.078], [4.744, 3.445, 11.762], [9.145, 0.267, 9.861], [5.918, 2.403, 11.375], [9.963, 10.041, 5.871], [0.976, 9.902, 5.352], [5.645, 8.907, 6.643], [2.952, 1.328, 8.544], [5.482, 0.808, 11.159], [0.013, 1.71, 11.43], [8.012, 1.694, 13.468], [2.406, 8.291, 10.534], [9.66, 0.36, 11.411], [0.096, 2.853, 14.831], [0.05, 9.648, 12.041], [2.338, 2.895, 6.122], [8.45, 0.494, 12.474], [3.394, 6.997, 10.076], [7.272, 5.408, 10.73], [3.351, 7.867, 7.718], [0.69, 3.065, 5.99], [9.98, 10.101, 7.493], [4.397, 5.188, 6.233], [4.877, 10.291, 10.028], [5.891, 9.22, 9.306], [2.305, 2.264, 12.382], [5.934, 4.643, 6.03], [2.359, 10.478, 5.967], [3.961, 5.355, 7.801], [3.424, 9.337, 5.545], [2.252, 0.192, 7.599], [2.692, 1.472, 5.372], [4.458, 0.77, 8.807], [8.807, 7.499, 6.692], [10.143, 7.243, 7.555], [4.354, 6.725, 5.618], [1.125, 8.46, 9.506], [9.146, 3.772, 9.974], [6.615, 2.923, 9.995], [9.003, 0.622, 8.275], [7.481, 0.161, 7.845], [2.608, 6.84, 15.3], [3.976, 5.05, 23.219], [5.126, 3.299, 23.644], [7.56, 8.505, 19.548], [3.673, 6.391, 16.828], [8.126, 5.195, 19.522], [6.774, 5.5, 15.636], [10.376, 3.309, 23.648], [3.916, 0.213, 19.461], [0.317, 8.358, 17.46], [3.671, 3.303, 19.288], [2.684, 3.307, 23.595], [7.838, 3.642, 16.263], [5.446, 5.05, 21.83], [7.756, 0.947, 17.826], [5.602, 2.351, 17.532], [5.445, 8.552, 21.828], [10.372, 10.308, 23.643], [9.305, 7.142, 17.198], [7.93, 10.306, 23.594], [7.972, 8.556, 21.636], [5.447, 1.553, 21.825], [5.502, 7.176, 15.967], [2.681, 10.304, 23.591], [9.174, 7.083, 19.33], [8.826, 3.237, 18.805], [2.725, 1.559, 21.636], [2.283, 4.811, 17.351], [2.723, 8.557, 21.631], [9.332, 9.655, 19.621], [5.123, 10.302, 23.641], [5.12, 6.8, 23.643], [2.874, 5.249, 12.962], [2.461, 3.066, 16.105], [1.311, 10.308, 22.118], [5.625, 0.533, 18.474], [7.974, 5.054, 21.638], [10.372, 6.805, 23.644], [5.458, 10.305, 16.642], [7.929, 6.809, 23.594], [3.137, 8.203, 17.709], [6.564, 3.303, 22.118], [8.893, 1.146, 19.457], [1.314, 3.309, 22.12], [6.78, 6.729, 20.116], [1.547, 6.969, 19.911], [7.976, 1.558, 21.637], [1.657, 9.857, 19.838], [7.933, 3.306, 23.595], [2.155, 1.557, 19.318], [3.973, 8.552, 23.216], [9.224, 8.555, 23.222], [2.381, 4.967, 19.423], [6.56, 6.802, 22.119], [9.227, 5.055, 23.222], [2.679, 6.807, 23.587], [3.979, 1.552, 23.219], [4.942, 4.779, 16.513], [5.317, 4.168, 18.507], [6.562, 10.304, 22.118], [0.195, 8.557, 21.832], [6.89, 10.461, 20.026], [6.612, 3.701, 19.977], [3.822, 3.01, 14.779], [5.512, 8.752, 18.789], [9.227, 1.558, 23.223], [3.486, 8.718, 19.55], [0.197, 1.561, 21.832], [2.724, 5.052, 21.634], [1.309, 6.806, 22.115], [2.606, 1.57, 17.384], [6.991, 2.576, 12.586], [0.195, 5.056, 21.83], [10.244, 2.877, 16.469], [1.82, 9.621, 15.83], [1.296, 3.362, 20.031], [1.642, 7.763, 11.862], [6.932, 5.564, 13.623], [1.264, 1.749, 14.957], [9.688, 5.2, 17.713], [5.016, 6.148, 11.951], [6.022, 8.619, 16.896], [7.292, 1.136, 14.787], [3.406, 3.482, 13.072], [7.022, 1.886, 16.375], [7.017, 5.444, 17.906], [8.289, 5.888, 12.375], [7.771, 8.437, 17.484], [0.225, 1.288, 18.888], [9.844, 4.911, 12.29], [0.328, 8.52, 19.361], [1.583, 5.971, 14.045]]}, "structure_after_r2SCAN": {"cell_angstrom": [10.5, 10.5, 29.0], "elements": "O O O O O Si Si Si Si O Si Si O O O O O O O O Si Si O O Si Si O O O O Si O O Si Si O O Si O O Si Si Si Si O Si O O O O O O Si Si O O O Si O O O O O Si O O O O O Si O O Hf O Hf Hf Hf Hf O O O O O O O O O O O Hf O O O O O O O O O O O O O O Hf Hf Hf O O O O O Hf Hf Hf O O O O O Hf Hf Hf Hf Hf Hf O Hf O Hf Hf O O O O O Hf Hf O O Hf O O O O Ba O O O O O Ba Ga O Ga Ga O Ga O O O Ga Ga", "tags": "0110100111100100111001010110001111000011111110111000011100000000001110012211112111212112212221211212122112122121212112121221222211221111212221121111111111111111111", "positions_angstrom": [[1.5, 6.109, 8.687], [9.489, 2.643, 13.906], [0.57, 7.589, 14.009], [9.453, 1.032, 5.36], [8.608, 6.76, 15.543], [4.208, 8.184, 6.365], [9.647, 2.476, 6.155], [0.149, 8.122, 12.523], [9.378, 3.947, 17.249], [3.579, 9.489, 10.642], [7.66, 4.184, 9.676], [3.072, 6.487, 8.553], [7.533, 4.379, 8.056], [10.067, 6.242, 10.079], [8.498, 3.562, 5.741], [2.8, 2.696, 7.679], [2.159, 1.525, 9.904], [1.201, 3.953, 10.572], [4.386, 6.154, 18.89], [9.347, 2.106, 7.718], [7.524, 4.675, 6.47], [10.275, 4.717, 10.716], [7.769, 8.031, 7.798], [1.1, 4.406, 14.727], [6.704, 9.218, 7.828], [0.338, 7.131, 8.985], [9.163, 7.593, 12.186], [3.265, 4.152, 5.595], [8.193, 6.123, 6.085], [9.105, 8.671, 5.558], [1.473, 2.415, 11.074], [4.825, 3.452, 11.742], [9.155, 0.278, 9.864], [6.003, 2.414, 11.372], [9.963, 10.041, 5.871], [0.976, 9.902, 5.352], [5.645, 8.907, 6.643], [2.952, 1.328, 8.544], [5.542, 0.819, 11.156], [0.052, 1.745, 11.398], [8.152, 1.786, 13.464], [2.443, 8.307, 10.521], [9.71, 0.389, 11.402], [0.263, 2.978, 14.814], [0.12, 9.688, 12.013], [2.338, 2.895, 6.122], [8.542, 0.536, 12.51], [3.414, 7.006, 10.064], [7.329, 5.412, 10.717], [3.351, 7.867, 7.718], [0.69, 3.065, 5.99], [9.98, 10.101, 7.493], [4.397, 5.188, 6.233], [4.908, 10.312, 10.029], [5.909, 9.224, 9.31], [2.343, 2.319, 12.387], [5.934, 4.643, 6.03], [2.359, 10.478, 5.967], [3.961, 5.355, 7.801], [3.424, 9.337, 5.545], [2.252, 0.192, 7.599], [2.692, 1.472, 5.372], [4.458, 0.77, 8.807], [8.807, 7.499, 6.692], [10.143, 7.243, 7.555], [4.354, 6.725, 5.618], [1.16, 8.47, 9.493], [9.207, 3.793, 9.925], [6.692, 2.908, 9.982], [9.003, 0.622, 8.275], [7.481, 0.161, 7.845], [2.867, 6.957, 15.204], [4.3, 5.304, 23.205], [5.45, 3.553, 23.63], [7.86, 8.743, 19.524], [3.905, 6.616, 16.789], [8.396, 5.437, 19.494], [6.978, 5.709, 15.627], [10.7, 3.563, 23.634], [4.182, 0.436, 19.439], [0.582, 8.61, 17.38], [3.933, 3.55, 19.284], [3.008, 3.561, 23.581], [8.044, 3.854, 16.239], [5.77, 5.304, 21.816], [8.04, 1.182, 17.808], [5.86, 2.572, 17.554], [5.769, 8.806, 21.814], [10.696, 10.562, 23.629], [9.568, 7.379, 17.113], [8.254, 10.56, 23.58], [8.296, 8.81, 21.622], [5.771, 1.807, 21.811], [5.728, 7.401, 15.97], [3.005, 10.558, 23.577], [9.466, 7.317, 19.25], [9.092, 3.477, 18.785], [3.049, 1.813, 21.622], [2.502, 5.043, 17.343], [3.047, 8.811, 21.617], [9.626, 9.894, 19.585], [5.447, 10.556, 23.627], [5.445, 7.054, 23.629], [2.955, 5.324, 12.871], [2.633, 3.296, 16.098], [1.635, 10.562, 22.104], [5.894, 0.748, 18.481], [8.298, 5.308, 21.624], [10.696, 7.059, 23.63], [5.711, 10.526, 16.653], [8.253, 7.063, 23.58], [3.411, 8.446, 17.649], [6.889, 3.557, 22.104], [9.185, 1.393, 19.435], [1.638, 3.563, 22.106], [7.086, 6.975, 20.098], [1.859, 7.247, 19.874], [8.3, 1.812, 21.623], [1.938, 10.08, 19.797], [8.257, 3.56, 23.581], [2.446, 1.8, 19.304], [4.298, 8.806, 23.202], [9.548, 8.809, 23.208], [2.646, 5.208, 19.406], [6.884, 7.056, 22.105], [9.551, 5.309, 23.208], [3.004, 7.061, 23.573], [4.303, 1.806, 23.205], [5.16, 4.985, 16.505], [5.58, 4.403, 18.492], [6.886, 10.558, 22.104], [0.519, 8.811, 21.818], [7.184, 10.701, 20.012], [6.889, 3.959, 19.968], [3.961, 3.231, 14.741], [5.789, 8.982, 18.789], [9.552, 1.812, 23.209], [3.742, 8.927, 19.512], [0.521, 1.815, 21.818], [3.049, 5.306, 21.62], [1.634, 7.06, 22.101], [2.865, 1.812, 17.369], [7.111, 2.622, 12.552], [0.519, 5.31, 21.816], [10.422, 3.037, 16.45], [2.146, 9.887, 15.784], [1.577, 3.614, 20.026], [1.696, 7.793, 11.856], [7.039, 5.68, 13.613], [1.46, 1.91, 14.97], [9.924, 5.424, 17.614], [5.11, 6.187, 11.922], [6.278, 8.837, 16.895], [7.431, 1.3, 14.805], [3.466, 3.553, 13.022], [7.255, 2.093, 16.381], [7.265, 5.661, 17.892], [8.377, 5.934, 12.354], [8.036, 8.665, 17.458], [0.512, 1.554, 18.889], [9.882, 4.903, 12.266], [0.613, 8.768, 19.278], [1.753, 6.098, 14.02]]}, "run_times": ["melt and quench of 2 cells with the learned potential PET-MAD, 64 runs (163 atoms): 2,168 to 7,586 s each on 4 vCPUs (AMD EPYC, Intel Xeon).", "r²SCAN relaxation, 128 runs (163 atoms): 116 to 710 s each on 16 vCPUs (AMD EPYC, Intel Xeon).", "HSE06 single point, 4 runs (163 atoms): 454 to 679 s each on 16 vCPUs (AMD EPYC)."]}